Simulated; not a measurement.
{"step": "Al(CH3)3* → Al(CH3)2* + CH3*", "covered_by": "Cl*, 6 in the cell, or 6.0 a nm²", "face": "Rh(111)", "about": "Part of a network of reactions for the thermal atomic layer deposition of Rh on itself. The slab was cut from the crystal at rev-vdW-DF2's lattice (a = 3.811 Å), and is 6.6 Å thick, with its lowest 50% of atoms held. In rev-vdW-DF2's tests of this slab with Cl, CO and an adatom, a finer k-mesh than the energies' moved an energy of adsorption by up to 0.01 eV (0.6%), a wider cell (where the site was the same) by 0.04 eV (2.1%), and more held layers by 0.06 eV (3.0%), where the percentages are of those energies' mean size. The clean slab has no moment in rev-vdW-DF2, but r²SCAN+rVV10 has a magnetic state that is 3 meV an atom lower, which isn't used.", "method": "Plane-wave PAW DFT in our DFT code. rev-vdW-DF2 made the structures and vibrations, from starts that learned potentials proposed, and r²SCAN+rVV10, optB88-vdW and RPBE are single points on those structures. optB88-vdW is close kin to rev-vdW-DF2, so their agreement shows little. RPBE has no dispersion, so it binds large fragments too weakly, to the slab and to each other. A star marks what is adsorbed. Energies are electronic, with no zero-point energy unless they say so. PET-MAD ran with D3 dispersion. The slab is Rh64, with its lowest 32 atoms held, in a cell of 1.01 nm² by 25 Å, with a dipole correction. Its k-mesh is 2×2 shifted for structures and 3×3 shifted for energies, which are extrapolated from a Gaussian smearing of 0.2 eV. Each energy had a search for lower electronic states. rev-vdW-DF2's also tested for a magnet, and the other methods have spin only where it found one. In a bond or a structure the slab's atoms are marked (s) and the layer's (l), and z is from the slab's highest atom under the layer alone. Atoms count as bonded within 1.22 times the sum of their covalent radii plus 0.1 Å, and hollows of different stacking aren't told apart. Wavenumbers are with the slab held still, so by the reduced mass the stretch of a bond to one of its atoms is too low, by up to about half where that atom is much the lighter. The layer is held still too, so the stretch of a heavy atom's bond to one of its light atoms can be several times too low. The layer's copies are spectators, and whatever the equation names is added to them. Every structure has that same count, which stay whole on the slab but are arranged anew, and its energy is taken against the layer alone, as its own search arranged it, which needn't be the lowest way. What is added can squeeze the spectators into the rest of a small cell, which can cost more than on a wide face at this coverage. Only a metal atom that is added, bare or in a complex, may bond to spectators, and not if one of its ligands is their like. Any other bond to one counts as another species, and so as another step. Whether such a layer would form, or last at a process's temperature, isn't tested here. Each reactant and product is at its lowest found, in a cell of its own with the whole layer. But Al(CH3)3* was sought by landing the free molecule, so a lower form may lie behind a barrier. A path may pass through such a form, and the values still count from the given one.", "the_layer_alone_in_rev-vdW-DF2": {"copies_by_their_bonds": {"Cl to 3 Rh": 4, "Cl to 2 Rh": 2}}, "search": "The learned potential PET-MAD began 18 scans and 40 guesses with the bonds half made, tried tops in 64 further arrangements of the spectators, and refined the lowest. DFT tried 2 of its lowest paths, and a lower one may exist. Moves between sites, of the spectators too, are taken to be faster than the step.", "known_errors": ["Against 15 barriers of small molecules on Ru, Rh, Ir and NiAl, derived from measurements (three are those of functionals that match molecular beams, one of them RPBE), the mean absolute error was 0.41 eV (46% of the mean size) in rev-vdW-DF2, 0.50 (55%) in r²SCAN+rVV10, 0.35 (39%) in optB88-vdW and 0.16 (18%) in RPBE. On average rev-vdW-DF2 put the 7 from the gas 0.56 eV (77%) too low, the 5 splittings on the surface 0.29 eV (31%) too low and the 3 recombinations 0.28 eV (22%) too high. In rev-vdW-DF2, 29 differences between them of over 0.2 eV (0.87 on average) were 58% off, and 86% had the right sign. So rev-vdW-DF2 missed our pass mark (0.2 eV and 25%, with differences under 50% off and 85% right in sign). RPBE met it. Trends between faces are barely tested. No measured case had a halogen, a precursor or a large ligand, or was on Mo or a silicide.", "In all 26 whole reactions that were checked against tabulated enthalpies (of metal halides, carbonyls and RuO₄), all four methods put the way from the gaseous precursor to the film too far uphill, by a mean 1.6 to 1.9 eV a molecule (47% to 57% of the mean size). Their spread doesn't show this error, and how it's shared among the steps is unknown.", "That check is of clean faces. Among spectators only two values were checked, water's binding among O on Ru and CO's barrier to burning among O on Rh (with 0.44 of a layer, against the measured 0.5), and the mean absolute error was 0.18 eV (20% of the mean size) in rev-vdW-DF2, 0.33 (37%) in r²SCAN+rVV10, 0.18 (21%) in optB88-vdW and 0.27 (30%) in RPBE. These are too few for a pass.", "A lower arrangement may exist. A fragment that is no step's reactant has seldom had such a start.", "Of 161 random states and tops on covered faces, a search twice as long from another seed found one lower by over 0.1 eV for 29 (18%), by 1.12 eV at most, and only a higher one for 25. It found one for 1 of the 2 that had none.", "In 14 random cases with no spin in the narrower cells, VASP's r²SCAN+rVV10 gave the saddles' heights over their two ends within 0.008 eV of this program's on average (1.0% of their mean size), and 0.04 eV at worst."], "outcome": "The top is a saddle that was converged on DFT's forces, with a negative curvature along its mode. DFT relaxations from its two sides gave the structures before and after it. Those could stop at 0.05 eV/Å, so either may be a shelf and no true minimum.", "top_above_the_reactants_eV": {"covered": {"rev-vdW-DF2": 0.03, "r²SCAN+rVV10": 0.06, "optB88-vdW": 0.03, "RPBE": 0.01, "range": "0.05 eV, of values near zero (0.03 eV without RPBE)"}, "clean": {"rev-vdW-DF2": 0.0, "r²SCAN+rVV10": 0.01, "optB88-vdW": 0.01, "RPBE": 0.02}}, "top_above_the_free_molecule_eV": {"covered": {"rev-vdW-DF2": -1.49, "r²SCAN+rVV10": -1.8, "optB88-vdW": -1.55, "RPBE": 0.25, "range": "2.05 eV, 161% of their mean size (0.31 eV without RPBE)", "signs": "differ, but only by RPBE's"}, "clean": {"rev-vdW-DF2": -2.22, "r²SCAN+rVV10": -2.64, "optB88-vdW": -2.15, "RPBE": -0.84}}, "rise_of_the_top_from_the_clean_face_eV": {"rev-vdW-DF2": 0.73, "r²SCAN+rVV10": 0.84, "optB88-vdW": 0.6, "RPBE": 1.09, "range": "0.49 eV, 60% of their mean size (0.24 eV without RPBE)", "signs": "agree"}, "rates": {"about": "By transition-state theory, at kT/h over the highest in free energy of the top and the two sides, with no tunnelling, diffusion or count of equivalent paths. Where two fragments meet, a constant is per site, and is to be multiplied by both coverages. The adsorbate's atoms vibrate harmonically on a rigid slab, with imaginary modes and those under 50 cm⁻¹ raised to that, which understates the entropy of what is loosely bound. They leave out the layer's own vibrations and the entropy of its arrangements. The products apart have no energy here, so no rise to them is counted.", "°C": [200, 300, 400], "forward": {"rev-vdW-DF2_zero_point_change_to_the_top_eV": 0.0, "rev-vdW-DF2_prefactor_over_the_top_at_300_°C_per_s": "3.1e+12", "log10_rate_constant_per_s": {"rev-vdW-DF2": [12.1, 12.2, 12.3], "r²SCAN+rVV10": [11.8, 12.0, 12.0], "optB88-vdW": [12.2, 12.2, 12.3], "RPBE": [12.4, 12.4, 12.4], "range": [0.6, 0.4, 0.4], "range_without_RPBE": [0.4, 0.2, 0.3]}}, "from_the_gas": {"about": "Of an ideal gas that is trapped at every collision, and then either leaves or takes this step, on 15 sites a nm². It assumes a free way to where the path begins, which may be a ready hole in the layer, so the real chance may be orders of magnitude lower.", "collisions_per_site_and_s_at_10_Pa": [9500.0, 8600.0, 8000.0], "log10_chance_per_collision_if_the_way_in_is_free": {"rev-vdW-DF2": [0.0, 0.0, 0.0], "r²SCAN+rVV10": [0.0, 0.0, 0.0], "optB88-vdW": [0.0, 0.0, 0.0], "RPBE": [-10.6, -9.9, -9.4], "range": [10.6, 9.9, 9.4], "range_without_RPBE": [0.0, 0.0, 0.0]}}}, "in_rev-vdW-DF2": {"apart": {"Al(CH3)3*": "Al to 3 Rh; C to 1 Rh (×2)", "CH3*": "C to 1 Rh"}, "along_the_path": {"before": {"eV_against_the_top_on_the_structures_mesh": -0.02, "parting_Al1–C6_Å": 2.22, "bonded": "Al to 3 Rh; C to 1 Rh (×2)"}, "top": {"eV_against_the_top_on_the_structures_mesh": 0.0, "parting_Al1–C6_Å": 2.43, "bonded": "Al to 3 Rh; C to 1 Rh (×2)"}, "after": {"eV_against_the_top_on_the_structures_mesh": -0.31, "parting_Al1–C6_Å": 3.39, "bonded": "Al to 3 Rh; C to 1 Rh (×2); Al to a spectator's Cl"}}, "at_the_top": {"bonds_to_the_slab_Å": {"Al1–Rh(s)": [2.43, 2.55, 2.71], "C6–Rh(s)": [2.13], "C10–Rh(s)": [2.19]}, "own_bonds_Å": {"Al1–C2": 1.97, "Al1–C6": 2.43, "Al1–C10": 2.23, "Al1–H12": 1.97}, "bader_charge_e": 0.89, "bader_charges_e": {"Al1": 2.16, "C2": -0.69, "C6": -0.31, "C10": -0.42}, "work_function_eV": {"the_layer_alone": 5.45, "with_it": 5.29}, "wavenumbers_cm-1": "77i 71 105 142 151 175 191 226 249 254 270 301 417 421 620 647 659 681 696 726 755 1173 1192 1245 1341 1358 1390 1401 1420 1440 2755 2872 2936 2982 2997 3009 3032 3043 3067", "to_the_nearest_spectators_Å": ["H13–Cl(l) 2.71", "H9–Cl(l) 2.71", "H11–Cl(l) 2.75"], "structure_Å": "Al1 0.00 0.00 2.04; C2 0.65 -0.95 3.64; H3 0.24 -1.97 3.66; H4 0.35 -0.44 4.57; H5 1.74 -1.01 3.61; C6 -2.24 -0.91 2.25; H7 -1.97 -0.10 2.95; H8 -1.88 -1.87 2.64; H9 -3.34 -0.90 2.28; C10 -0.75 2.08 2.30; H11 -1.82 2.18 2.51; H12 -0.30 1.57 3.19; H13 -0.25 3.06 2.36; Rh(s) -1.82 -0.72 0.16; Rh(s) -0.50 1.65 0.17; Rh(s) 0.90 -0.73 -0.09; Cl(l) 1.33 5.22 1.95; Cl(l) -5.98 -1.34 1.83; Cl(l) -4.49 1.80 1.97"}}, "notes": ["In RPBE the reactant lies above the free molecule at this structure, so barriers and rates from that state mean little there."], "doubts": ["The barrier to getting through the layer from the gas has no estimate here, and may be what limits this step."], "run_times": ["a search for a fragment's layers with the learned potential PET-MAD (80 atoms): 1,320 s on 16 vCPUs (AMD EPYC).", "anneals by molecular dynamics, and relaxations with a learned potential, and not DFT (70 atoms): 82 s on one shared H100.", "relaxations with a learned potential, and not DFT (70 atoms): 1 s on one shared H100.", "rev-vdW-DF2 relaxation of a slab in our DFT code, 5 runs (70 atoms): 43 to 126 s each on 16 vCPUs (AMD EPYC, Intel Xeon).", "rev-vdW-DF2 single point on a slab in our DFT code, with a search for lower electronic states, 4 runs (70 to 83 atoms): 23 to 742 s each on 16 vCPUs (AMD EPYC, Intel Xeon).", "a search for a fragment's poses with the learned potential PET-MAD (77 atoms): 932 s on 16 vCPUs (AMD EPYC).", "a search for a step's saddles with the learned potential PET-MAD, 2 runs (77 to 83 atoms): 1,024 to 1,251 s each on 16 vCPUs (AMD EPYC, Intel Xeon).", "a search for a fragment's poses among spectators with the learned potential PET-MAD (83 atoms): 1,848 s on 16 vCPUs (Intel Xeon).", "rev-vdW-DF2 search for a saddle and its ends in our DFT code, with the learned potential PET-MAD choosing the steps (83 atoms): 1,740 s on 16 vCPUs (Intel Xeon).", "r²SCAN+rVV10 single point on a slab in our DFT code, with a search for lower electronic states, 2 runs (70 to 83 atoms): 138 to 148 s each on 16 vCPUs (AMD EPYC).", "optB88-vdW single point on a slab in our DFT code, with a search for lower electronic states, 2 runs (70 to 83 atoms): 42 to 68 s each on 16 vCPUs (AMD EPYC).", "RPBE single point on a slab in our DFT code, with a search for lower electronic states, 2 runs (70 to 83 atoms): 34 to 78 s each on 16 vCPUs (AMD EPYC).", "rev-vdW-DF2 force constants of an adsorbate by finite differences in our DFT code, 3 runs (83 atoms): 362 to 1,439 s each on 16 vCPUs (AMD EPYC, Intel Xeon)."]}